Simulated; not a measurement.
{"material": "amorphous SiO₂/largely crystalline HfO₂ with an oxide layer of V, at 10.9×10¹⁴ cations/cm²", "family": "thinner and thicker dipole layers between amorphous silica and largely crystalline hafnia", "design": {"dopant": "V", "codopant": null, "share": 50, "cations": 12}, "added_cations_1e14_per_cm2": {"V": 10.88}, "method": "Learned potentials made this structure. NEP89 quenched the two films, and PET-MAD relaxed them, and then, with every mass set to 25 u, melted the middle of the stack at 5000 K, held it at 3200 K for 4.5 ps, cooled it to 1400 K in 9 ps and then to 100 K, and relaxed it. r²SCAN at 500 eV (PAW, Γ point, dipole correction) then relaxed it for up to 12 steps, towards 0.12 eV/Å. Atoms tagged 0 stayed where the potentials put them, and those tagged 2 moved as one body. The undoped stacks' and crystalline oxides' values were calculated beforehand in the DFT code, with the same PAW files. A threshold shift is the vacuum step of a blank, which is the same stack with a layer of HfO₂, less this stack's. Each film's order is measured by the strongest Bragg peak of its outermost 12 cations, which is 1 in a perfect crystal. With only that many atoms, even a glass has a sizeable peak by chance. They are mostly atoms that are held during the melt, so either film can be less ordered nearer the layer. A cell counts only if a chain of bonds to oxygen joins the silica to the hafnia. By our own rule, a bond is within 1.25 times the sum of two covalent radii, or 3.1 Å for Ag, Cd, Hg, Tl, Pb, Bi and Po. This test wasn't applied to the blank's cells, or to those of the check against measurements. The blank's layer has as many cations as this one. What HSE06 adds to the blank is taken from a blank with eight.", "check_against_measurements": "At this dose the method failed its check. With La, Al and Y, mean shifts from the blank were 0.37 V off, where predicting no shift gives 0.29, though the three came out in the measured order. From the stack with no layer, which wasn't the check's zero, they were 0.20 V off. The measured values were interpolated or scaled from other doses, and the other elements and quantities are unchecked at this one. No measured shift was compared for V.", "limits": "There is no silicon channel, gate metal or fixed charge, and the layer was put at the interface by hand. The potentials have no explicit long-range electrostatics. PET-MAD's energies favour large dipoles more than r²SCAN's do, so it probably exaggerates differences between layers. The slab's free faces can set its gap. The melt's height is fixed by an assumed volume for each oxide, which the added thickness mostly repeats.", "zero_of_the_shifts": "The blank only adds HfO₂ to HfO₂, which should shift nothing, yet its vacuum step lies 0.41 ± 0.05 V from that of the stack with no layer, for an unknown cause. So the zero of these shifts is unsure by about that much, and those from the blank were mostly more negative than the measured ones.", "threshold_shift_of_all_cells_V": {"mean": -0.652, "standard_error": 0.079, "cells": 111, "mean_from_the_stack_with_no_layer": -0.259}, "r2SCAN": {"vacuum_step_hafnia_less_silica_eV": -0.892, "slab_gap_eV": 1.46, "highest_filled_state_shares": {"Si": 0.0, "O": 0.94, "Hf": 0.04, "V": 0.02}, "lowest_empty_state_shares": {"Si": 0.02, "O": 0.23, "Hf": 0.0, "V": 0.75}, "threshold_shift_V": -1.223, "largest_force_left_eV_per_angstrom": 0.643, "dopants": {"V": {"effective_coordination_number": 3.79, "oxygen_bond_angstrom": 1.714, "share_of_its_oxygens_on_Si": 0.23, "share_of_its_oxygens_on_Hf": 0.52}}, "strongest_Bragg_peak_of_the_outermost": {"Hf": 1.0, "Si": 0.73}, "fewest_bonds_to_cut_to_part_the_films": 6, "Si_O_Si_bridges": 43, "oxygens_on_one_Si": 10, "O_O_bonds": 0}, "structure_from_the_learned_potentials": {"cell_angstrom": [10.5, 10.5, 32.0], "elements": "Si O Si O Si O Si Si O O O Si O Si O O O Si O O O O Si O Si O O O O Si O O O O O O Si Si Si Si Si O O O O O Si O O O O O O O O O Si O O O Si Si O O O Si O Si O O Si Si O O Hf Hf O O Hf O Hf O O O O Hf Hf O Hf O Hf O O Hf O O O O O Hf O Hf O O O O Hf O O O O Hf O O Hf O O Hf Hf O O Hf O Hf Hf O Hf O O O Hf O O O Hf O O O O O O Hf Hf O V O O O V O O V O O O V V V V O O V O O O V O O O O O O O O O O O O O V O O O V V O", "tags": "010100001111110111111101100110010010111010000111100000100001010011010010121221122121122112221112211121211111221211112211122212121221221222121222111111111111111111111111111111111111111111", "positions_angstrom": [[3.743, 9.258, 7.372], [4.41, 3.602, 11.138], [0.996, 9.025, 6.53], [0.78, 2.352, 11.168], [5.669, 6.847, 7.538], [3.729, 0.395, 7.585], [1.188, 6.043, 6.211], [9.689, 3.949, 5.979], [7.637, 5.997, 16.667], [9.738, 5.756, 14.802], [7.235, 0.994, 12.58], [8.594, 0.245, 8.953], [1.333, 7.543, 10.28], [10.165, 3.531, 11.244], [6.398, 7.084, 8.963], [8.169, 6.612, 12.866], [6.468, 9.053, 12.033], [3.642, 4.55, 12.238], [0.067, 4.511, 10.033], [8.334, 9.118, 8.531], [10.268, 4.782, 19.99], [9.983, 4.464, 12.561], [3.985, 4.706, 6.332], [10.275, 10.214, 15.075], [1.733, 1.051, 11.011], [5.349, 4.508, 5.406], [6.988, 3.467, 7.24], [8.797, 0.206, 10.557], [4.141, 3.593, 15.777], [10.188, 5.199, 8.645], [9.614, 4.097, 7.606], [9.002, 8.16, 15.862], [8.946, 6.193, 8.929], [3.477, 3.138, 6.57], [5.181, 6.316, 15.69], [4.702, 2.614, 8.652], [5.947, 0.143, 12.061], [7.856, 8.14, 12.245], [4.49, 2.235, 10.233], [4.295, 1.884, 7.268], [8.624, 1.235, 11.799], [2.595, 9.152, 6.222], [4.532, 5.652, 7.582], [8.241, 4.316, 5.274], [0.747, 9.041, 8.141], [3.035, 1.572, 10.283], [9.653, 5.934, 13.169], [8.332, 7.894, 10.741], [0.349, 6.894, 12.626], [8.18, 1.117, 6.236], [0.695, 7.567, 5.863], [9.844, 1.242, 8.245], [0.072, 10.287, 6.042], [0.232, 5.026, 5.393], [1.352, 10.204, 10.214], [2.716, 5.594, 5.807], [6.854, 4.629, 6.088], [5.634, 1.477, 6.455], [7.288, 1.22, 8.646], [5.5, 1.042, 10.749], [9.772, 1.103, 6.594], [8.861, 9.449, 14.852], [5.046, 8.304, 7.035], [3.22, 8.6, 8.765], [4.969, 5.096, 18.03], [8.014, 7.565, 9.201], [6.85, 6.189, 6.598], [1.716, 8.847, 9.404], [0.929, 5.877, 7.822], [10.278, 2.436, 5.795], [1.722, 7.004, 11.764], [7.044, 1.832, 7.15], [0.651, 9.716, 21.209], [3.086, 2.992, 24.713], [7.744, 2.39, 18.832], [1.837, 6.484, 26.3], [5.94, 4.738, 26.724], [9.002, 2.334, 20.556], [7.923, 10.09, 22.735], [0.69, 4.734, 26.726], [1.837, 2.986, 26.3], [1.022, 3.232, 21.447], [8.335, 2.985, 24.714], [9.505, 1.084, 23.12], [6.156, 2.06, 20.301], [9.749, 8.234, 25.196], [7.087, 2.986, 26.3], [8.476, 9.282, 20.856], [8.632, 2.759, 22.48], [0.693, 8.234, 26.72], [4.499, 8.238, 25.195], [5.614, 9.988, 24.91], [9.567, 4.6, 22.995], [8.624, 5.897, 19.461], [7.567, 4.363, 19.202], [0.692, 1.236, 26.723], [8.334, 6.489, 24.713], [4.54, 1.628, 22.964], [5.266, 6.666, 21.462], [6.546, 8.042, 20.65], [3.133, 4.739, 26.672], [3.343, 6.448, 22.434], [0.363, 6.482, 24.91], [5.592, 9.843, 20.176], [9.548, 8.494, 23.051], [3.955, 8.286, 23.122], [2.315, 9.484, 22.649], [2.272, 5.88, 20.548], [0.365, 2.986, 24.91], [3.084, 9.985, 24.712], [2.12, 4.834, 22.983], [9.75, 4.734, 25.197], [1.727, 1.395, 19.071], [10.026, 6.23, 17.765], [5.869, 6.894, 17.502], [7.186, 0.571, 17.986], [8.384, 1.24, 26.671], [1.836, 9.984, 26.297], [0.323, 2.837, 19.506], [7.827, 6.408, 21.277], [4.112, 3.312, 21.245], [9.75, 1.237, 25.196], [5.942, 1.236, 26.725], [7.086, 6.487, 26.299], [2.676, 2.774, 22.615], [3.134, 8.236, 26.67], [0.578, 5.328, 21.844], [3.134, 1.238, 26.665], [1.501, 7.513, 22.504], [8.381, 4.737, 26.668], [4.499, 4.737, 25.196], [4.714, 5.044, 23.19], [8.385, 8.237, 26.672], [8.334, 9.988, 24.714], [6.562, 5.936, 22.81], [5.613, 2.987, 24.911], [3.084, 6.487, 24.713], [5.942, 8.239, 26.723], [7.048, 1.358, 22.549], [0.361, 9.985, 24.91], [6.772, 8.429, 22.67], [4.502, 1.236, 25.194], [7.088, 9.986, 26.301], [5.613, 6.488, 24.909], [9.172, 6.489, 16.285], [2.403, 1.765, 16.43], [1.664, 4.17, 18.464], [4.495, 8.42, 14.156], [4.263, 6.632, 14.316], [1.026, 2.088, 14.482], [2.714, 6.444, 14.59], [1.452, 5.786, 18.948], [7.595, 10.332, 15.246], [2.25, 6.736, 17.966], [3.104, 9.232, 20.754], [3.342, 9.47, 13.43], [2.947, 1.289, 17.922], [2.519, 3.232, 15.075], [4.174, 9.254, 19.48], [2.944, 3.574, 13.354], [2.013, 0.933, 22.707], [4.98, 3.585, 17.304], [10.313, 7.091, 20.463], [5.152, 0.807, 16.19], [9.535, 2.514, 18.06], [0.72, 0.616, 13.892], [5.886, 8.775, 16.882], [6.825, 3.92, 22.269], [3.519, 10.119, 18.1], [2.649, 8.245, 12.334], [1.953, 0.456, 12.512], [8.747, 2.734, 11.194], [7.356, 7.394, 18.876], [1.599, 4.353, 15.624], [2.51, 5.581, 11.625], [4.153, 2.434, 18.392], [9.847, 0.944, 12.844], [4.58, 0.156, 12.942], [4.754, 7.668, 19.143], [10.029, 8.542, 21.386], [8.748, 9.009, 13.291], [6.544, 3.095, 17.16], [4.724, 5.536, 12.965], [6.417, 10.412, 16.61], [5.579, 2.58, 21.774], [2.284, 9.942, 14.616]]}, "structure_after_r2SCAN": {"cell_angstrom": [10.5, 10.5, 32.0], "elements": "Si O Si O Si O Si Si O O O Si O Si O O O Si O O O O Si O Si O O O O Si O O O O O O Si Si Si Si Si O O O O O Si O O O O O O O O O Si O O O Si Si O O O Si O Si O O Si Si O O Hf Hf O O Hf O Hf O O O O Hf Hf O Hf O Hf O O Hf O O O O O Hf O Hf O O O O Hf O O O O Hf O O Hf O O Hf Hf O O Hf O Hf Hf O Hf O O O Hf O O O Hf O O O O O O Hf Hf O V O O O V O O V O O O V V V V O O V O O O V O O O O O O O O O O O O O V O O O V V O", "tags": "010100001111110111111101100110010010111010000111100000100001010011010010121221122121122112221112211121211111221211112211122212121221221222121222111111111111111111111111111111111111111111", "positions_angstrom": [[3.743, 9.258, 7.372], [4.47, 3.594, 11.172], [0.996, 9.025, 6.53], [0.828, 2.326, 11.112], [5.669, 6.847, 7.538], [3.729, 0.395, 7.585], [1.188, 6.043, 6.211], [9.689, 3.949, 5.979], [7.507, 5.927, 16.367], [9.814, 5.612, 14.763], [7.294, 0.985, 12.61], [8.597, 0.248, 8.969], [1.394, 7.489, 10.28], [10.208, 3.496, 11.207], [6.398, 7.084, 8.963], [8.248, 6.594, 12.869], [6.55, 9.043, 12.062], [3.724, 4.494, 12.337], [0.098, 4.498, 10.011], [8.327, 9.122, 8.54], [10.759, 4.39, 19.85], [10.045, 4.422, 12.522], [3.985, 4.706, 6.332], [10.336, 10.205, 15.091], [1.78, 1.02, 11.02], [5.349, 4.508, 5.406], [6.988, 3.467, 7.24], [8.822, 0.203, 10.572], [4.611, 3.287, 15.728], [10.188, 5.199, 8.645], [9.614, 4.097, 7.606], [9.12, 8.064, 15.818], [8.946, 6.193, 8.929], [3.477, 3.138, 6.57], [4.752, 6.269, 16.026], [4.702, 2.614, 8.652], [6.014, 0.125, 12.089], [7.937, 8.122, 12.256], [4.538, 2.228, 10.254], [4.295, 1.884, 7.268], [8.685, 1.233, 11.828], [2.595, 9.152, 6.222], [4.532, 5.652, 7.582], [8.241, 4.316, 5.274], [0.747, 9.041, 8.141], [3.101, 1.529, 10.317], [9.72, 5.879, 13.151], [8.363, 7.875, 10.738], [0.41, 6.851, 12.613], [8.18, 1.117, 6.236], [0.695, 7.567, 5.863], [9.844, 1.242, 8.245], [0.072, 10.287, 6.042], [0.232, 5.026, 5.393], [1.381, 10.171, 10.231], [2.716, 5.594, 5.807], [6.854, 4.629, 6.088], [5.634, 1.477, 6.455], [7.288, 1.22, 8.646], [5.552, 1.036, 10.786], [9.772, 1.103, 6.594], [8.966, 9.372, 14.858], [5.046, 8.304, 7.035], [3.22, 8.6, 8.765], [5.389, 4.674, 18.028], [8.017, 7.566, 9.202], [6.85, 6.189, 6.598], [1.719, 8.816, 9.41], [0.929, 5.877, 7.822], [10.278, 2.436, 5.795], [1.792, 6.95, 11.77], [7.044, 1.832, 7.15], [0.946, 9.238, 21.411], [3.392, 2.476, 24.892], [8.132, 1.987, 18.984], [2.143, 5.968, 26.478], [6.246, 4.223, 26.902], [9.395, 1.959, 20.701], [8.201, 9.54, 22.918], [0.997, 4.219, 26.904], [2.144, 2.47, 26.478], [1.41, 2.782, 21.494], [8.641, 2.47, 24.892], [9.785, 0.562, 23.284], [6.536, 1.65, 20.414], [10.055, 7.718, 25.374], [7.393, 2.471, 26.479], [8.791, 8.728, 21.05], [8.908, 2.217, 22.643], [0.999, 7.719, 26.898], [4.806, 7.722, 25.374], [5.92, 9.472, 25.088], [9.887, 4.057, 23.11], [8.975, 5.544, 19.547], [8.019, 3.954, 19.257], [0.998, 0.721, 26.901], [8.64, 5.974, 24.892], [4.845, 1.152, 23.119], [5.537, 6.176, 21.623], [6.809, 7.53, 20.806], [3.44, 4.224, 26.85], [3.636, 5.957, 22.652], [0.669, 5.967, 25.088], [5.97, 9.392, 20.403], [9.848, 8.001, 23.257], [4.255, 7.795, 23.291], [2.623, 9.022, 22.852], [2.717, 5.395, 20.791], [0.671, 2.471, 25.088], [3.39, 9.47, 24.89], [2.374, 4.331, 23.181], [10.056, 4.219, 25.375], [2.134, 0.931, 19.02], [9.849, 5.995, 17.625], [5.959, 6.612, 17.592], [7.488, 0.19, 18.092], [8.69, 0.724, 26.85], [2.142, 9.469, 26.475], [0.742, 2.338, 19.568], [8.093, 5.89, 21.381], [4.431, 2.799, 21.381], [10.056, 0.721, 25.374], [6.248, 0.721, 26.904], [7.392, 5.971, 26.477], [3.01, 2.27, 22.797], [3.44, 7.721, 26.849], [0.884, 4.746, 21.975], [3.44, 0.722, 26.843], [1.795, 7.082, 22.673], [8.687, 4.222, 26.847], [4.806, 4.222, 25.375], [5.014, 4.539, 23.356], [8.691, 7.721, 26.85], [8.64, 9.472, 24.893], [6.853, 5.456, 22.96], [5.92, 2.471, 25.09], [3.391, 5.971, 24.892], [6.249, 7.724, 26.901], [7.341, 0.815, 22.657], [0.667, 9.47, 25.088], [7.071, 7.857, 22.86], [4.808, 0.721, 25.372], [7.394, 9.471, 26.479], [5.919, 5.973, 25.087], [9.103, 6.358, 16.178], [2.794, 1.506, 16.422], [2.253, 3.568, 18.617], [4.518, 8.309, 14.219], [4.149, 6.555, 14.491], [1.214, 2.015, 14.612], [2.568, 6.462, 14.507], [1.971, 5.125, 19.214], [7.665, 10.209, 15.282], [2.312, 6.262, 18.141], [3.42, 8.962, 20.955], [3.409, 9.383, 13.453], [3.403, 0.944, 17.895], [2.915, 3.014, 15.19], [4.495, 8.934, 19.69], [3.125, 3.435, 13.435], [2.278, 0.481, 22.934], [5.377, 3.153, 17.318], [10.596, 6.549, 20.713], [5.292, 0.59, 16.51], [9.916, 1.988, 18.178], [0.798, 0.617, 13.93], [6.184, 8.517, 17.001], [7.116, 3.41, 22.442], [3.945, 9.767, 18.263], [2.714, 8.212, 12.314], [1.995, 0.453, 12.53], [8.784, 2.712, 11.164], [7.517, 6.874, 18.99], [2.132, 4.183, 15.848], [2.586, 5.52, 11.7], [4.516, 2.121, 18.506], [9.915, 1.02, 12.881], [4.652, 0.083, 12.99], [4.941, 7.309, 19.307], [10.369, 8.026, 21.612], [8.856, 8.996, 13.276], [6.948, 2.681, 17.248], [4.737, 5.487, 13.158], [6.625, 10.159, 16.742], [5.903, 2.093, 21.901], [2.331, 9.874, 14.606]]}, "notes_on_the_results": {"note": "This is one small cell. Its step scatters from cell to cell by 0.6 to 1.2 V, depending on the layer, so only the mean of many is a prediction. A state's shares are as the DFT code divides it among the atoms, and another division would give other shares. In 27 of the 111 cells in the mean, cutting 3 bonds or fewer would part the two films. The other 84 have a mean shift of −0.61 ± 0.08 V."}, "run_times": ["melt and quench of 2 cells with the learned potential PET-MAD, 64 runs (186 atoms): 2,496 to 8,073 s each on 4 vCPUs (AMD EPYC, Intel Xeon).", "r²SCAN relaxation, 127 runs (186 atoms): 136 to 1,476 s each on 16 vCPUs (AMD EPYC, Intel Xeon).", "HSE06 single point, 4 runs (186 atoms): 783 to 1,793 s each on 16 vCPUs (AMD EPYC, Intel Xeon)."]}